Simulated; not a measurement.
{"formula": "RbGaAl2Br8", "space_group": "R-3", "property": "spin–orbit splittings at the band edges", "method": {"name": "r²SCAN with spin–orbit coupling", "program": "dft", "known_error": "In our tests on 11 semiconductors with no atom heavier than tellurium, r²SCAN's split-off energies were typically 5% under the measured ones (in Carrier and Wei, arXiv:cond-mat/0403409), while its gaps are usually too narrow, and its spin splittings have had only one test against measurement (Sakano et al., arXiv:1205.3005)."}, "notes": ["The bands, and so the gap, were made self-consistent with spin–orbit coupling, with no atom moved.", "The crystal has an inversion, which with time reversal keeps every level twofold, so no band's spins are split.", "Coordinates of k are in the reciprocal axes of the conventional cell.", "The remaining notes are on the crystal's structure and ground state.", "The gap of a halide in r²SCAN+rVV10 is typically 25 to 35% too narrow, by our tests."], "values": {"r²SCAN_gap_without_the_coupling_eV": 4.15, "r²SCAN_gap_with_the_coupling_eV": 4.13, "valence_top_at": "near k = (0.15, 0.11, 0.13)", "conduction_bottom_at": "zone-boundary point k = (0, 0, 1.5)", "valence_spin_splitting_meV": 0, "valence_spin_splitting_coefficient_α_eV_Å": 0, "conduction_spin_splitting_meV": 0, "conduction_spin_splitting_coefficient_α_eV_Å": 0}, "structure": {"cell": {"a": 6.859, "c": 28.846}, "sites": [["Rb", "3a", 0, 0, 0], ["Ga", "3b", 0, 0, 0.5], ["Al", "6c", 0, 0, 0.255], ["Br", "6c", 0, 0, 0.3347], ["Br", "18f", -0.0039, 0.3699, 0.4378]], "relaxed_in": "r²SCAN+rVV10", "starting_structure": "a calculated one from the Alexandria database"}, "ground_state": {"method": "r²SCAN+rVV10", "program": "dft", "energy_above_hull_meV_per_atom": 9, "magnetic_order": "none"}, "notes_on_the_results": {"notes": ["Without the coupling, neither edge is a threefold level that lies clear of the other bands, so no split-off energy is given."]}, "run_times": {"this_property": ["r²SCAN single point, 2 runs (12 atoms): 7 s (25 k-points) and 12 s (108 k-points) on 4 vCPUs (Intel Xeon).", "r²SCAN single point with band energies (12 atoms, 25 k-points, bands at 52 k-points): 4 s on 16 vCPUs (AMD EPYC).", "r²SCAN single point with band energies (12 atoms, 25 k-points, bands at 18 k-points): 12 s on 4 vCPUs (Intel Xeon).", "r²SCAN+SOC single point with band energies (12 atoms, 25 k-points, with a search for the band edges over many further k-points): 7 s on 16 vCPUs (Intel Xeon).", "Together these used 5.0 vCPU-minutes."]}}